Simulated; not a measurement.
{"formula": "Cu2ZrTe3", "space_group": "C2/m", "property": "Seebeck coefficient against doping and temperature", "of": {"carriers": "holes"}, "method": {"name": "Boltzmann equation at a constant relaxation time, on HSE06's bands with spin–orbit coupling, as our own script fitted them to its levels and r²SCAN's", "program": "The DFT code and BoltzTraP2 26.3.1", "known_error": "In our tests on five undoped semimetals at 300 K, it had the wrong sign in two, and missed the measured coefficients by 8 to 79 μV/K, while it gave another, Fe₂VAl, a false gap of about 1 eV. In later tests with the DFT code on ScAs and WSi₂, whose bands overlap by over 1 eV, it had the right signs, and missed their small coefficients by up to 7 μV/K. In our tests on 16 doped crystals with gaps under 1 eV in r²SCAN, it missed 66 measured coefficients by 20 μV/K in the median, and nine in ten by under 70."}, "notes": ["BoltzTraP2 interpolated the bands from 293 k-points that symmetry leaves distinct, and misses further points near the edges by about 1 meV.", "The undoped values hang on the gap, and the coefficient above all on the assumption that electrons and holes have the same relaxation time.", "Each mass is that of one parabolic band with as many holes and the same conductivity or Seebeck coefficient. Those are of the holes alone, and count the undoped crystal's own among them.", "The values without an axis are for grains of all orientations side by side. In so low a symmetry the axes are the conductivity's principal ones, which are found anew at each doping and temperature.", "While one sign of carrier conducts, the coefficient depends on how the relaxation time changes with energy, and not on its length. The second set of values has scattering in proportion to the density of states, which in doped crystals missed measurements by more, nearly always falling short, and sometimes had the wrong sign.", "Doping only moves the Fermi level in the static crystal's bands, which is crude at 10²¹ per cm³. Phonon drag and polarons are left out, and whether the crystal can be so doped or so heated isn't calculated.", "The remaining notes are on the crystal's structure and ground state.", "r²SCAN+rVV10 puts Cu's and Ag's filled d levels too high, so such a compound's gap is typically 0.6 to 1.1 eV too narrow, and can close."], "caution": "Some of these results are doubtful; see the notes after them.", "values": {"net_doping_per_cm3": [1e+18, 1e+19, 1e+20, 1e+21], "seebeck_coefficient_microvolt_per_K": {"300 K": [312, 184, 57, null], "600 K": [58, 170, 109, null], "900 K": [21, 65, 143, 67]}, "seebeck_coefficient_with_scattering_by_density_of_states_microvolt_per_K": {"300 K": [301, 138, 17, null], "600 K": [169, 170, 49, null], "900 K": [108, 117, 76, 0]}, "seebeck_coefficient_by_axis_microvolt_per_K": {"best conducting": {"300 K": [305, 183, 56, null], "600 K": [36, 158, 104, null], "900 K": [-6, 40, 131, 65]}, "second": {"300 K": [345, 183, 59, null], "600 K": [173, 224, 117, null], "900 K": [94, 156, 161, 65]}, "third": {"300 K": [295, 190, 58, null], "600 K": [37, 153, 121, null], "900 K": [72, 80, 168, 75]}}, "conductivity_over_relaxation_time_1e18_per_ohm_m_s": {"300 K": [0.11, 0.89, 7.1, null], "600 K": [0.77, 1.1, 6.6, null], "900 K": [2.3, 2.4, 6.1, 33]}, "conductivity_over_relaxation_time_by_axis_1e18_per_ohm_m_s": {"best conducting": {"300 K": [0.22, 1.8, 14, null], "600 K": [1.6, 2.3, 13, null], "900 K": [4.8, 5.0, 12, 54]}, "second": {"300 K": [0.062, 0.54, 4.3, null], "600 K": [0.36, 0.62, 4.0, null], "900 K": [1.1, 1.2, 3.8, 24]}, "third": {"300 K": [0.037, 0.31, 2.7, null], "600 K": [0.31, 0.42, 2.5, null], "900 K": [0.92, 0.98, 2.5, 21]}}, "undoped_seebeck_coefficient_microvolt_per_K": {"300 K": 101, "600 K": 36, "900 K": 15}, "undoped_seebeck_coefficient_with_scattering_by_density_of_states_microvolt_per_K": {"300 K": 310, "600 K": 164, "900 K": 106}, "undoped_seebeck_coefficient_by_axis_microvolt_per_K": {"best conducting": {"300 K": 73, "600 K": 14, "900 K": -12}, "second": {"300 K": 311, "600 K": 140, "900 K": 84}, "third": {"300 K": 10, "600 K": 36, "900 K": 74}}, "undoped_conductivity_over_relaxation_time_1e18_per_ohm_m_s": {"300 K": 0.049, "600 K": 0.75, "900 K": 2.3}, "undoped_conductivity_over_relaxation_time_by_axis_1e18_per_ohm_m_s": {"best conducting": {"300 K": 0.1, "600 K": 1.6, "900 K": 4.8}, "second": {"300 K": 0.022, "600 K": 0.35, "900 K": 1.1}, "third": {"300 K": 0.019, "600 K": 0.3, "900 K": 0.91}}, "undoped_carriers_of_each_sign_per_cm3": {"300 K": 3.5e+17, "600 K": 5.9e+18, "900 K": 2e+19}, "fermi_level_below_the_valence_band_top_eV": {"300 K": [-0.04, 0.03, 0.17, null], "600 K": [-0.05, -0.01, 0.15, null], "900 K": [-0.04, -0.02, 0.12, 0.49]}, "conductivity_mass_in_electron_masses": {"300 K": [0.31, 0.32, 0.39, null], "600 K": [0.35, 0.36, 0.43, null], "900 K": [0.42, 0.43, 0.48, 0.85]}, "seebeck_mass_in_electron_masses": {"300 K": [0.39, 0.39, 0.41, null], "600 K": [0.4, 0.4, 0.43, null], "900 K": [0.44, 0.44, 0.47, 0.77]}, "highest_power_factor_over_relaxation_time_1e10_W_per_m_K2_s": {"300 K": 3.2, "600 K": 8.4, "900 K": 16}, "doping_at_that_power_factor_per_cm3": {"300 K": 2e+19, "600 K": 8e+20, "900 K": 7e+20}, "seebeck_coefficient_at_that_power_factor_microvolt_per_K": {"300 K": 138, "600 K": 53, "900 K": 76}, "with_a_coefficient_of_at_least_100_microvolt_per_K": {"highest_power_factor_over_relaxation_time_1e10_W_per_m_K2_s": {"600 K": 7.9, "900 K": 15}, "doping_at_that_power_factor_per_cm3": {"600 K": 7e+19, "900 K": 3e+20}, "seebeck_coefficient_at_that_power_factor_microvolt_per_K": {"600 K": 129, "900 K": 101}}, "gap_of_these_bands_eV": 0.19}, "structure": {"cell": {"a": 20.375, "b": 4.062, "c": 7.289, "beta": 98.83}, "sites": [["Cu", "4i", 0.0487, 0, 0.1482], ["Cu", "4i", 0.2857, 0, 0.576], ["Zr", "4i", 0.3539, 0, 0.9493], ["Te", "4i", 0.079, 0, 0.8171], ["Te", "4i", 0.2499, 0, 0.2204], ["Te", "4i", 0.4154, 0, 0.6372]], "relaxed_in": "r²SCAN+rVV10", "starting_structure": "a calculated one from the Materials Project"}, "ground_state": {"method": "r²SCAN+rVV10", "program": "dft", "energy_above_hull_meV_per_atom": 0, "magnetic_order": "none"}, "notes_on_the_results": {"notes": ["The bands are r²SCAN's, corrected by a fit to HSE06's own levels at 36 k-points. Near the edges the fit misses a point that is left out of it by about 4 meV, on average.", "The bands have a gap of 0.19 eV, against an overlap of 0.07 eV in r²SCAN with spin–orbit coupling. HSE06 was made self-consistent on a thin k-mesh, which can widen a narrow gap by about 0.05 eV.", "Within 0.3 eV of their top, the valence bands have maxima at Γ (one valley).", "If the real crystal has a gap, even HSE06 may leave it too narrow or closed, since the structure was relaxed without one, which can move the bonds that set it.", "The undoped crystal's own electrons and holes change the coefficient by 10 μV/K or more up to 10¹⁸ per cm³ at 300 K, up to 10¹⁹ at 600 K and up to 10²⁰ at 900 K, and the second set's often at heavier doping and lower temperature too. Those values hang on the gap, and on giving electrons and holes the same relaxation time.", "A null Seebeck coefficient at one doping is where the Fermi level would lie over 0.5 eV beyond the gap, which wasn't calculated.", "The highest power factor is sought among the dopings of 10¹⁷ to 10²¹ per cm³ that give the coefficient the carriers' own sign, and leave the Fermi level within 0.5 eV of the gap. At 600 and 900 K its coefficient is under 100 μV/K in size, so the carriers' own conduction of heat would leave a poor thermoelectric."]}, "run_times": {"this_property": ["r²SCAN single point (12 atoms, 36 k-points): 10 s on 4 vCPUs (AMD EPYC).", "r²SCAN single point (12 atoms, 360 k-points): 16 s on 16 vCPUs (AMD EPYC).", "r²SCAN single point with band energies, 3 runs (12 atoms, 160 k-points): from 10 s (bands at 21 k-points) to 22 s (bands at 233 k-points) on 16 vCPUs (AMD EPYC), summing to 43 s.", "r²SCAN+SOC single point with band energies, 10 runs (12 atoms, 200 k-points): from 35 s (bands at 6 k-points) to 84 s (bands at 74 k-points) on 16 vCPUs (AMD EPYC), summing to 11 min.", "Gaussian-process model of a hybrid's correction to the bands, 3 runs: 2 to 3 s each on 4 vCPUs (AMD EPYC), summing to 7 s.", "HSE06+SOC single point with band energies, 4 runs (12 atoms, 15 k-points, light settings): from 67 s (bands at 6 k-points) to 90 s (bands at 9 k-points) on 32 vCPUs (AMD EPYC), summing to 5.1 min.", "BoltzTraP2, band interpolation and Boltzmann transport (12 atoms, 9 bands, 293 irreducible k-points): 19 s on 4 vCPUs (AMD EPYC).", "BoltzTraP2, band interpolation and search for valleys (12 atoms, 9 bands, 293 irreducible k-points): 14 s on 4 vCPUs (AMD EPYC).", "Together these used 5.9 vCPU-hours."]}}